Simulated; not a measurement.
{"material": "amorphous Ga₇₁Si₂₉ oxide", "family": "amorphous oxide semiconductors", "design": {"base": "Ga", "second": "Si", "second_percent": 29, "third": null, "third_percent": 0, "fourth": null, "fourth_percent": 0}, "nominal_atomic_percent": {"Ga": 26.84, "O": 62.19, "Si": 10.96}, "method": "The learned potential PET-MAD-S 1.6 cooled 6 melts of about 100 atoms (starting temperature 3600 to 4200 K) at 80 to 92 K/ps, with its pressure corrected to DFT's, to 45% of their starting temperature, and then to 300 K in a few ps. r²SCAN+rVV10 then relaxed each glass's atoms and volume at 0 K. Springs kept the hot anions from pairing. So fast a quench leaves more disorder than a real glass has, and the composition may really crystallise or unmix. VASP then calculated the cells in r²SCAN+rVV10 at one k-point, without spin. A cell counts as relaxed if no force is over 0.15 eV/Å. A learned potential proposes how the ions follow a strain or a field, and directions in which it slides are pinned. That can leave one cell's modulus a fifth too high. The moduli are Voigt's averages, an upper bound. Neighbours are counted within 1.32 times the cation's usual distance to its three nearest anions, and their means are over the cations. The mean bond length averages each kind of bond's median. The formation energy is from the elements' crystals and molecules, whose runs had their own cutoff and k-meshes, with no correction. The electrons' responses are plain r²SCAN's. The spectrum is of independent electrons on a finer mesh, with the empty bands raised by HSE06's shift. Tauc's line is fitted where α is 30,000 to 200,000 per cm, and no gap is given where it ends well below the cells' lowest transitions. The index is at 633 nm, from ε∞ in a finite field, with that spectrum's dispersion.", "check_against_measurements": {"summary": "Against measurements on dense films and bulk glasses of oxides and oxynitrides, this method's mean error, and its root-mean-square error in a change, were: density 1% low and 5% (45 cases); Young's modulus 18% low and 21% (29 cases); index 1% high and 3% (34 cases); dielectric constant κ 3% low and 37% (76 cases); Tauc gap 13% low and 23% (31 cases, and 1 with no value). Over amorphous materials of all sorts, they were 1% high and 2% for 50 bond lengths, and 1% high and 13% for 53 coordination numbers. No formation energy or thermal conductivity was compared.", "properties": {"density": {"bar": "met", "least_change_taken_as_resolved": "12%"}, "Young's modulus": {"bar": "missed, with an error in a change of 21% (23% among films), against a bar of 11% and 64% for predicting no change", "least_change_taken_as_resolved": "26%"}, "refractive index": {"bar": "missed, with an error in a change of 4.1% among films, against a bar of 3.5% and 19% for predicting no change", "least_change_taken_as_resolved": "7%"}, "dielectric constant κ": {"bar": "missed, with an error in a change of 37% (45% among films), against a bar of 15% and 90% for predicting no change", "least_change_taken_as_resolved": "57%"}, "mean bond length": {"bar": "missed, with an error in a change of 2.7% among films, against a bar of 2% and 22% for predicting no change", "least_change_taken_as_resolved": "4%"}, "mean coordination number": {"bar": "missed, with an error in a change of 13% (15% among films), against a bar of 10% and 69% for predicting no change", "least_change_taken_as_resolved": "17%"}}}, "density_g_per_cm3": {"mean": 4.133, "standard_error": 0.054, "cells": 6}, "youngs_modulus_gpa": {"mean": 85.343, "standard_error": 4.583, "cells": 6}, "refractive_index": {"mean": 1.739, "standard_error": 0.013, "cells": 4}, "static_dielectric_constant": {"mean": 8.358, "standard_error": 0.144, "cells": 4}, "tauc_gap_ev": {"mean": 3.996, "standard_error": 0.122, "cells": 4}, "mean_coordination": {"mean": 4.342, "standard_error": 0.035, "cells": 6}, "mean_bond_length_angstrom": {"mean": 1.819, "standard_error": 0.002, "cells": 6}, "formation_energy_ev_per_atom": {"mean": -2.273, "standard_error": 0.006, "cells": 6}, "reuss_lower_bound_on_youngs_modulus_gpa": 76.0, "neighbours": {"Ga": {"O": {"number": 4.481, "median_distance_angstrom": 1.89}}, "O": {"Ga": {"number": 1.936, "median_distance_angstrom": 1.89}, "Si": {"number": 0.704, "median_distance_angstrom": 1.624}}, "Si": {"O": {"number": 4.0, "median_distance_angstrom": 1.624}}}, "spectrum": {"note": "Near and below the gap it includes the defect states that so fast a quench leaves.", "photon_energy_ev": [3.0, 3.5, 4.0, 4.5, 5.0, 5.5, 6.0, 6.5, 7.0], "epsilon_2": [0.0, 0.002, 0.011, 0.051, 0.191, 0.453, 0.662, 0.877, 1.045]}, "notes_on_the_results": {"remarks": ["HSE06's highest filled and lowest empty levels at Γ, which may be a defect's, lie 4.19, 3.52, 4.22, 3.73 eV apart in the cells. It puts the six levels on each side of the gap 1.27 eV further apart, on average, than r²SCAN does.", "Tauc's line is fitted to the cells' mean r²SCAN spectrum of independent electrons, raised by that much, where α is 30,000 to 200,000 cm⁻¹. α first reaches 10,000 cm⁻¹ at 4.65 eV and 100,000 cm⁻¹ at 5.95 eV.", "The cells' own indices are 1.715, 1.742, 1.724, 1.774, and those cells' mean density is 4.171 g/cm³."]}, "run_times": ["melt and quench on the learned potential PET-MAD-S 1.6 (with VASP's single points, to correct its pressure), 6 runs (98 to 103 atoms): 2,166 to 5,388 s each on 16 vCPUs (AMD EPYC).", "r²SCAN+rVV10 relaxation in VASP, 6 runs (98 to 103 atoms): 622 to 2,976 s each on 16 vCPUs (AMD EPYC, Intel Xeon).", "r²SCAN response to a field in VASP, 4 runs (98 to 103 atoms): 1,852 to 2,724 s each on 16 vCPUs (AMD EPYC, Intel Xeon).", "r²SCAN+rVV10 force constants in VASP, 4 runs (98 to 103 atoms): 1,328 to 1,475 s each on 16 vCPUs (AMD EPYC).", "r²SCAN+rVV10 elastic constants in VASP, 6 runs (98 to 103 atoms): 2,137 to 3,042 s each on 16 vCPUs (AMD EPYC, Intel Xeon).", "HSE06 levels in VASP, 4 runs (98 to 103 atoms): 205 to 368 s each on 16 vCPUs (AMD EPYC).", "r²SCAN optical spectrum in VASP, 4 runs (98 to 103 atoms): 997 to 1,907 s each on 16 vCPUs (AMD EPYC, Intel Xeon)."]}